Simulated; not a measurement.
{"formula": "Sc5Mg2NiPd2", "space_group": "P4/mbm", "property": "optical response and colour of a metal", "method": {"name": "r²SCAN", "program": "dft", "known_error": "In our tests on 21 metals, its reflectance near 633 nm missed the measured one by 4 percentage points in the median, but by 19 to 28 in copper, TiN and AuAl₂, and in an earlier test by 38 in VN."}, "notes": ["The spectrum is that of independent particles, without local fields or spin–orbit coupling. The free electrons' damping isn't calculated, but taken as 0.1 eV. The transitions between bands are smeared by 0.1 eV, and their lifetimes, which would smooth peaks and dips, are left out.", "A reflectance is a flat surface's at normal incidence, and the colour is that of its mirror reflection in daylight. They and ε are means over polarisations. The film is free-standing and has that mean ε, and the sunlight is AM1.5G. The sphere is far smaller than the wavelength, and a value for a range is a mean over photon energy.", "The lowest plasmon is taken as the first energy at which ε₁ rises through zero with an ε₂ under 2, or under 5 if that zero is sharp. The strongest peak of energy loss can lie far higher. Over 8 eV ε₁ often grazes zero, so the plasmon can be many eV wide, and another zero could have counted. Its energy hasn't been tested against measurement."], "values": {"unscreened_plasma_energy_of_free_electrons_eV": 2.69, "least_unscreened_plasma_energy_over_polarisations_eV": 2.38, "polarisation_of_plasmon_and_onset": "along c", "lowest_plasmon_eV": 11.8, "interband_onset_eV": null, "reflectance_percent": {"450 nm": 49, "550 nm": 55, "633 nm": 59, "650 nm": 60}, "permittivity_at_633_nm": {"ε1": -6.1, "ε2": 18}, "interband_ε2": {"0.5 eV": 88, "0.75 eV": 50, "1 eV": 33, "1.25 eV": 23, "1.5 eV": 21, "2 eV": 17, "3 eV": 9.2, "5 eV": 8.6}, "plasmonic_quality_−ε1/ε2_at_633_nm": 0.35, "colour_CIELAB": {"L*": 79, "a*": 1, "b*": 6, "C*": 6}, "sunlight_absorbed_by_an_opaque_piece_percent": 40, "daylight_through_a_10_nm_film_percent": 30, "width_of_hyperbolic_range_eV": 0.0, "absorption_of_a_small_sphere_in_water_um2_per_um3": {"400 to 700 nm": 23, "700 to 1350 nm": 6.1}, "mean_interband_ε2_from_800_to_2500_nm": 38}, "structure": {"cell": {"a": 11.14, "c": 3.282}, "sites": [["Sc", "2c", 0, 0.5, 0.5], ["Sc", "8j", 0.0606, 0.188, 0.5], ["Mg", "4g", 0.1773, 0.6773, 0], ["Ni", "2a", 0, 0, 0], ["Pd", "4g", 0.3657, 0.8657, 0]], "relaxed_in": "r²SCAN", "starting_structure": "a calculated one from the Alexandria database"}, "ground_state": {"method": "r²SCAN", "program": "dft", "energy_above_hull_meV_per_atom": 37, "magnetic_order": "none"}, "notes_on_the_results": {"notes": ["The free electrons' plasma energy is 2.69 eV (2.4 across c and 3.2 along c). The plasmon is given for light polarised along c, where the crystal conducts best. With the transitions between bands, the lowest plasmon lies at 11.80 eV, where that polarisation's ε₁ rises through zero and ε₂, with the free electrons' part, is 0.53.", "Up to 8 eV, the mean ε₂ of the transitions between bands has a local peak of 8.9 at 5.2 eV. For light polarised along c, the ε₂ of the transitions between bands is already over 1 at 0.3 eV, the lowest energy that is looked at, so no onset is given. A clear window, in which it stays under 1 just above the plasmon, is looked for only where the plasmon lies under 5 eV.", "At 633 nm, depending on the polarisation, it reflects 60% across c and 57% along c, a contrast of 3 points.", "Between 0.5 and 5 eV, a small sphere of it in water absorbs with its most prominent peak at 4.27 eV, where its cross-section for each volume is 60 μm² per μm³ and ε is −2.6 + 5.9i for the polarisation that absorbs most. The sphere's plasmon needs ε₁ near −3.5 and a small ε₂.", "From 4.14 eV to 5.09 eV, ε₁ is negative for one polarisation and positive for another, and that is the widest of several such stretches. But to count as hyperbolic it has to be larger in size than ε₂ in both, and no such range is 0.05 eV wide. Within that stretch it comes nearest at 4.47 eV, where ε is 1.1 + 6.3i across c and −1.1 + 6.2i along c."]}, "run_times": {"this_property": ["r²SCAN single point with independent-particle optics (20 atoms, 144 k-points, 72-point k-mesh for the optics, 328 bands, k·p interpolation between the k-points): 5.0 min on 4 vCPUs (Intel Xeon)."]}}